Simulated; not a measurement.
{"formula": "Ni2FeSe4", "space_group": "C2/m", "property": "orbital make-up of the electronic states", "method": {"name": "r²SCAN, with Löwdin's projections of the states", "program": "our DFT code", "known_error": "In our tests on 61 crystals, our DFT code and VASP agreed within 0.05 eV on a centre and 1 point on a share nine times in ten, but another choice of orbitals often changes a share by 10 to 60% of itself, and typically moves a centre by 0.1 eV, or by 0.3 for an early metal's d and 0.7 for a metal's p."}, "notes": ["Our DFT code projects the states on free atoms' orbitals, made orthogonal by Löwdin's method, and our own script averages over energy, so counts and shares are approximate.", "A shell's centre is the mean energy of the middle 80% of its filled states, over all its element's atoms, and its marks are the means around their 10% and 90% points. Its count includes its share of the bonds, so a formally empty shell has one too.", "Energies are from the Fermi level, and states are counted down to −12 eV, or −17 for Se 4p. A shell may have gaps between its marks, so its centre is a mean and needn't be a level. Weight in a distant band can pull a mark far out, and the centre too.", "Densities of states are of both spins, and are converged to about 5%, except beside narrow peaks and in dips. Those at the Fermi level are averaged over about 0.1 eV, so beside a steep edge they take in its tail.", "The rest of the states lies in shells that aren't named, such as most elements' outer s, or in no orbital, as between the atoms. Most metals' empty p shells aren't projected on, so their neighbours' counts and shares take in part of that weight.", "These states are calculated without spin–orbit coupling, which would split Se 4p.", "The remaining notes are on the crystal's structure and ground state.", "A real form can lie above another if it is made at high pressure or temperature. DFT can also misrank two forms, as r²SCAN puts rutile above anatase, and hcp Co above bcc.", "A non-collinear magnetic order, of which none was calculated, may be lower.", "Without a U, r²SCAN can turn an insulating sulfide or selenide with moments into a metal, as r²SCAN did GaV₄S₈ in our tests, though most such metals had no gap in HSE06 either.", "r²SCAN can give a metal moments that are too large, or that the real one lacks, and can choose the wrong order."], "caution": "The crystal's structure or ground state is in some doubt; see the notes after the results.", "values": {"filled_shells": {"Ni 3d": {"electrons_per_atom": 8.6, "centre_eV": -2.58, "lower_mark_eV": -4.5, "upper_mark_eV": -1.3}, "Fe 3d": {"electrons_per_atom": 6.4, "centre_eV": -3.72, "lower_mark_eV": -5.4, "upper_mark_eV": -0.9}, "Se 4p": {"electrons_per_atom": 4.6, "centre_eV": -3.72, "lower_mark_eV": -6.2, "upper_mark_eV": -0.9}}, "states_at_the_fermi_level_per_eV_per_atom": 0.44, "mean_states_per_eV_per_atom_in_ranges_from_the_fermi_level": {"−1.5 to 0 eV": 0.63, "−0.3 to 0 eV": 0.46, "0 to 0.3 eV": 0.42, "0 to 1.5 eV": 0.69}, "shares_at_the_fermi_level_percent": {"Se 4p": 52, "Fe 3d": 27, "Ni 3d": 16, "the rest": 5}, "states_at_the_fermi_level_per_eV_per_atom_of_its_element": {"Ni 3d": 0.25, "Fe 3d": 0.83, "Se 4p": 0.4}}, "structure": {"cell": {"a": 12.663, "b": 3.611, "c": 6.262, "beta": 119.21}, "sites": [["Ni", "4i", 0.2586, 0, 0.2729], ["Fe", "2a", 0, 0, 0], ["Se", "4i", 0.1264, 0, 0.4553], ["Se", "4i", 0.3645, 0, 0.0294]], "relaxed_in": "r²SCAN", "starting_structure": "a calculated one from the Alexandria database"}, "ground_state": {"method": "r²SCAN", "program": "our DFT code", "energy_above_hull_meV_per_atom": 48, "magnetic_order": "ferrimagnetic"}, "notes_on_the_results": {"notes": ["Within 1.5 eV of the Fermi level the density of states, per eV and atom and averaged over about 0.1 eV, is highest (1.09) at +0.95 eV. Within 1.5 eV of the Fermi level it is lowest (0.40) at +0.25 eV.", "The remaining notes are on the crystal's structure and ground state.", "The crystal's relaxation moved far from the starting structure.", "The crystal's relaxation began in space group P-1 with 7 atoms in the primitive cell, and ended within 0.03 Å of the higher symmetry of space group C2/m.", "Another structure of this formula, one built by analogy in space group Fd-3m, lies 44 meV per atom below the crystal."]}, "run_times": {"this_property": ["Our DFT code, r²SCAN single point with density of states (7 atoms, 490 k-points, 2,736-point k-mesh for the density of states, spin-polarised): 1.9 min on 16 vCPUs (AMD EPYC)."]}}